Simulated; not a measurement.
{"formula": "AgCu(SeO4)2", "space_group": "P-1", "property": "phonon spectrum", "method": {"name": "harmonic phonons by finite displacements in r²SCAN", "program": "The DFT code for the forces and phonopy 4.13 for the interpolation, with our own scripts for the force constants and sums", "known_error": "In our tests of r²SCAN on magnetic insulators, mostly with a U, the highest optical frequency at Γ, without any longitudinal shift, was typically 1% from the measured one and at worst 35% (17 crystals), and the entropy, which lacks the spins' part, up to 22% too low (4)."}, "notes": ["The force constants are from frozen waves at 8 distinct wavevectors, on a superlattice that is at least 9 Å across.", "In its magnetic state the force constants repeat in a cell 2 times the primitive one, in which modes are counted.", "The LO–TO splitting is from Born charges and ε∞ found by perturbation theory with PBEsol+U, on the crystal as relaxed in PBEsol+U, with a U of 5 eV on Ag and 7 eV on Cu, so the longitudinal modes and the highest frequency are less sure than the rest.", "The modes are counted in a larger cell than the crystal's primitive one, and each wave holds several of the crystal's own. So Γ, the zone's boundary and a wave that doubles the cell are here the larger cell's, and no frequency counts as the crystal's value at one of those.", "The sums over the modes are given whether or not the crystal survives to each temperature, and leave out anharmonicity, thermal expansion and the spins' part.", "An instability between the calculated wavevectors could be missed, as could a weak one to a uniform strain.", "The Debye temperature is that of a Debye spectrum with the same mean frequency, and can lie far from the usual one, which rests on the sound waves.", "Wavevectors q are in the reciprocal axes of the conventional cell.", "The remaining notes are on the crystal's structure and ground state.", "r²SCAN binds monovalent Cu in oxides too weakly against divalent Cu and the metal, by about 0.1 eV for each Cu atom in our test against measurement. So it makes Cu₂O unstable against CuO and Cu, though the real one is stable.", "r²SCAN can choose the wrong magnetic order, or give one to a crystal that really has none."], "caution": "Some of these results are doubtful; see the notes after them.", "values": {"has_imaginary_modes": false, "highest_frequency_cm-1": 903, "dispersion_in_the_larger_cell_cm-1": {"(ζ, 0, 0)": {"ζ = 0": [0, 0, 0, 48, 69, 81, 84, 88, 88, 93, 99, 115, 118, 123, 133, 134, 143, 145, 146, 151, 157, 157, 178, 186, 192, 195, 210, 220, 233, 234, 241, 256, 270, 304, 308, 310, 314, 320, 344, 346, 346, 351, 354, 362, 382, 385, 411, 413, 417, 424, 435, 446, 458, 477, 482, 507, 757, 757, 759, 759, 791, 804, 820, 825, 831, 833, 843, 844, 857, 876, 876, 889], "ζ = 1/8*": [21, 22, 46, 48, 61, 79, 81, 89, 92, 97, 102, 113, 116, 123, 130, 133, 142, 144, 145, 152, 154, 156, 168, 188, 194, 200, 212, 216, 232, 233, 239, 253, 281, 305, 308, 314, 316, 318, 341, 344, 346, 348, 354, 359, 383, 385, 414, 414, 419, 425, 432, 440, 463, 476, 486, 504, 757, 758, 759, 759, 792, 801, 821, 825, 831, 832, 842, 843, 858, 869, 881, 887], "ζ = 1/4": [39, 39, 43, 43, 76, 76, 85, 86, 101, 101, 105, 105, 116, 117, 125, 126, 136, 137, 149, 149, 155, 156, 182, 182, 194, 194, 215, 215, 232, 232, 245, 245, 301, 301, 308, 309, 319, 320, 338, 338, 344, 346, 356, 357, 384, 385, 416, 416, 423, 423, 432, 433, 470, 470, 496, 496, 756, 758, 759, 759, 796, 797, 823, 823, 831, 832, 842, 842, 862, 863, 884, 884]}, "(0, ζ, 0)": {"ζ = 0": [0, 0, 0, 48, 69, 81, 84, 86, 88, 93, 99, 115, 117, 123, 133, 134, 143, 146, 146, 151, 157, 157, 178, 186, 195, 196, 210, 220, 234, 236, 241, 245, 270, 304, 308, 310, 314, 321, 346, 346, 349, 351, 354, 358, 382, 385, 411, 413, 417, 423, 439, 446, 458, 477, 479, 507, 757, 757, 759, 791, 796, 801, 804, 820, 831, 833, 843, 846, 857, 873, 876, 889], "ζ = 1/4*": [39, 47, 49, 77, 79, 80, 82, 87, 89, 92, 103, 106, 111, 119, 131, 141, 143, 145, 148, 154, 158, 164, 169, 179, 183, 194, 203, 228, 228, 231, 237, 240, 271, 304, 307, 312, 315, 324, 332, 337, 345, 346, 354, 360, 392, 393, 403, 408, 424, 430, 440, 444, 464, 471, 497, 503, 751, 757, 764, 789, 795, 800, 805, 818, 830, 832, 842, 846, 861, 866, 872, 886], "ζ = 1/2": [48, 60, 72, 75, 76, 79, 84, 90, 94, 95, 104, 113, 116, 122, 136, 140, 142, 144, 145, 145, 160, 164, 169, 176, 183, 204, 204, 205, 226, 231, 238, 246, 254, 287, 297, 308, 313, 326, 334, 343, 345, 353, 357, 366, 379, 391, 410, 416, 422, 427, 443, 450, 455, 478, 500, 504, 754, 757, 760, 787, 794, 799, 809, 810, 830, 831, 844, 851, 858, 861, 868, 883]}, "(0, 0, ζ)": {"ζ = 0": [0, 0, 0, 48, 69, 81, 82, 84, 88, 93, 98, 115, 118, 123, 133, 134, 143, 146, 147, 151, 157, 158, 178, 186, 191, 195, 210, 220, 226, 234, 241, 245, 270, 304, 308, 310, 314, 321, 341, 346, 346, 351, 354, 369, 382, 385, 411, 413, 417, 423, 433, 446, 458, 477, 500, 507, 756, 757, 758, 759, 791, 803, 804, 820, 831, 832, 833, 843, 857, 876, 888, 892], "ζ = 1/4*": [27, 32, 47, 51, 71, 72, 83, 85, 87, 92, 94, 107, 114, 123, 126, 130, 134, 138, 141, 155, 164, 175, 180, 191, 194, 200, 206, 221, 226, 230, 234, 242, 276, 304, 309, 309, 316, 327, 338, 342, 344, 351, 355, 362, 385, 389, 411, 411, 416, 419, 431, 442, 467, 479, 498, 504, 754, 756, 758, 761, 791, 802, 804, 819, 828, 831, 834, 839, 859, 875, 887, 889], "ζ = 1/2": [50, 55, 56, 62, 65, 75, 80, 87, 89, 89, 89, 92, 107, 122, 124, 127, 127, 132, 134, 162, 172, 181, 190, 191, 197, 204, 210, 212, 217, 228, 234, 240, 280, 303, 309, 309, 324, 327, 338, 342, 344, 348, 351, 356, 393, 395, 398, 405, 416, 423, 429, 439, 477, 481, 496, 499, 750, 757, 759, 762, 791, 801, 807, 814, 827, 831, 834, 835, 861, 877, 879, 890]}}, "density_of_states": {"bin_width_cm-1": 50, "percent_of_modes": [2, 12, 11, 10, 8, 2, 12, 6, 8, 5, 1, 0, 0, 0, 1, 6, 9, 6, 0]}, "mean_frequency_cm-1": 371, "mean_frequency_by_element_cm-1": {"Ag": 131, "Cu": 195, "Se": 324, "O": 434}, "debye_temperature_of_the_mean_frequency_K": 712, "widest_gap_cm-1": 238, "branch_groups": [{"branches": 44, "range_cm-1": [0, 370], "kinetic_energy_percent": {"O": 55, "Se": 19, "Ag": 13, "Cu": 12}}, {"branches": 12, "range_cm-1": [379, 507], "kinetic_energy_percent": {"O": 84}}, {"branches": 16, "range_cm-1": [745, 903], "kinetic_energy_percent": {"O": 85, "Se": 15}}], "zero_point_energy_meV_per_atom": 69.0, "vibrational_free_energy_meV_per_atom": {"50 K": 69, "100 K": 66, "200 K": 55, "298 K": 36, "600 K": -58, "1000 K": -236}, "vibrational_entropy_J_per_K_mol_atoms": {"50 K": 2.2, "100 K": 6.7, "200 K": 15.1, "298 K": 21.9, "600 K": 36.6, "1000 K": 48.6}, "isochoric_heat_capacity_J_per_K_mol_atoms": {"50 K": 4.2, "100 K": 9.1, "200 K": 15.3, "298 K": 18.7, "600 K": 22.8, "1000 K": 24.1}, "isochoric_specific_heat_at_298_K_J_per_g_K": 0.489, "mean_on_site_force_constant_N_per_m": {"Ag": 162, "Cu": 195, "Se": 834, "O": 245}, "rms_displacement_along_one_axis_at_298_K_Å": null, "rms_displacement_along_one_axis_at_0_K_Å": null, "rms_displacement_by_axis_at_298_K_Å": null}, "structure": {"cell": {"a": 4.882, "b": 4.968, "c": 7.084, "alpha": 94.58, "beta": 93.3, "gamma": 110.44}, "sites": [["Ag", "1a", 0, 0, 0], ["Cu", "1b", 0, 0, 0.5], ["Se", "2i", 0.3517, 0.6461, 0.2689], ["O", "2i", 0.2145, 0.2861, 0.2556], ["O", "2i", 0.2388, 0.7664, 0.4607], ["O", "2i", 0.2675, 0.748, 0.0651], ["O", "2i", 0.2848, 0.252, 0.706]], "relaxed_in": "r²SCAN", "starting_structure": "a calculated one, made by putting other elements into a structure from the Materials Project or the Crystallography Open Database and relaxing it with the learned potential PET-OMat"}, "ground_state": {"method": "r²SCAN", "program": "dft", "energy_above_hull_meV_per_atom": 12, "magnetic_order": "antiferromagnetic"}, "notes_on_the_results": {"notes": ["No mode is imaginary at the wavevectors that were calculated. Between them the interpolation dips to 4i cm⁻¹ in a few modes, which is probably its own error.", "At Γ the optical modes are at 48, 69, 81, 82, 84, 88, 93, 98, 115, 117, 123, 133, 134, 141, 143, 146, 151, 157 (×2), 178, 186, 191, 195, 210, 220, 226, 234, 241, 245, 270, 304, 308, 310, 314, 320, 338, 346, 346, 351, 354, 358, 382, 385, 411, 413, 417, 420, 433, 446, 458, 477, 479, 507, 748, 757, 758, 759, 791, 798, 804, 820, 826, 831, 833, 843, 855, 857, 876 and 889 cm⁻¹. That is without the field of a longitudinal wave, with which the highest is 903 cm⁻¹.", "On the zone's boundary, where a wave doubles the cell, the lowest mode at each point is 39 cm⁻¹ at q = (1/4, 0, 0), 42 cm⁻¹ at q = (1/4, 0, −1/2), 48 cm⁻¹ at q = (0, 1/2, 0), 49 cm⁻¹ at q = (0, 1/2, −1/2), 50 cm⁻¹ at q = (0, 0, 1/2), 56 cm⁻¹ at q = (1/4, −1/2, 0) and 67 cm⁻¹ at q = (1/4, −1/2, 1/2). The softest has 32% of its kinetic energy on Ag, 31% on Se and 28% on O. O moves furthest.", "The displacements are unsettled and may be far off, and the sums at 50 to 200 K are less sure than the rest, since they rest on the longest waves, which the interpolation makes too soft.", "The forces are those of its calculated antiferromagnetic order at 0 K.", "The dispersion's lines are in the reciprocal axes of the conventional cell, and run from Γ up to the wave that doubles the cell in which modes are counted, so each point also has the modes that are folded onto it. A point with * is interpolated, which is least sure for the lowest branches, and can make a real mode imaginary. At ζ = 0 the longitudinal modes have their shift for that direction. On a superlattice under 10 Å across, a low mode with * can be off by half or more, as one was in our test of HfVGe. Here the interpolation may well make the lowest modes too soft.", "The remaining notes are on the crystal's structure and ground state.", "The crystal's relaxation began in space group C2/m with 12 atoms in the primitive cell, and didn't keep that symmetry.", "Against the structure on which the magnetic orders were first compared, the lowest one's relaxation strains the crystal by up to 7.3% and shifts atoms by up to 0.24 Å.", "Without a U, the gap in r²SCAN of a compound with moments on an open d shell can be several times too narrow."]}, "run_times": {"this_property": ["r²SCAN single point, 328 runs (spin-polarised): from 1.7 min (48 atoms, 96 k-points) to 11 min (96 atoms, 48 k-points) on 16 vCPUs (AMD EPYC), summing to 30 h.", "PBEsol+U single point, 4 runs (48 atoms, spin-polarised): from 20 s (16 k-points) to 78 s (96 k-points) on 16 vCPUs (AMD EPYC), summing to 2.8 min.", "PBEsol+U search for the lowest filling of the orbitals (48 atoms, 6 k-points, spin-polarised, light settings): 2.2 min on 16 vCPUs (AMD EPYC).", "PBEsol+U relaxation (48 atoms, 32 k-points, spin-polarised, 6 steps): 54 s on 16 vCPUs (AMD EPYC).", "PBEsol+U single point with band energies, 3 runs (48 atoms, 64 k-points, spin-polarised): from 53 s (bands at 15 k-points) to 2.5 min (bands at 131 k-points) on 16 vCPUs (AMD EPYC), summing to 4.6 min.", "PBEsol+U DFPT permittivity and Born charges with their ground state (48 atoms, 64 k-points, further k-points of its own for the field's response, spin-polarised): 5.5 min on 16 vCPUs (AMD EPYC).", "phonopy, phonon spectrum and thermal properties from given force constants (24 atoms): 17 s on 4 vCPUs (Intel Xeon).", "phonopy, phonon density of states from given force constants (24 atoms): 6 s on 4 vCPUs (Intel Xeon).", "phonopy, phonon dispersion from given force constants (24 atoms): 2 s on 4 vCPUs (Intel Xeon).", "Together these used 482 vCPU-hours."]}}